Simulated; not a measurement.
{"formula": "C12H12Dy2N2O16", "space_group": "P-1", "property": "refractive index and optical absorption", "method": {"name": "r²SCAN+rVV10 by independent particles, moved to HSE06's gap, without excitons, local fields, phonons or spin–orbit coupling", "program": "our DFT code"}, "notes": ["Local fields, which are strong in a molecule or a molecular ion, would lower the index most along its bonds, and can halve the birefringence, though they hardly changed a carbonate's. The 4f electrons of Dy are held in the core, so every transition from or to them is missing, and the real crystal can absorb light below these onsets.", "Coordinates of k are in the reciprocal axes of the conventional cell.", "The remaining notes are on the crystal's structure and ground state.", "Dy is calculated as trivalent, with its 4f electrons held in the core, so their moment and levels are left out. Its PAW file is pslibrary's, regenerated with an added f projector that was set by agreement with VASP.", "The gap in r²SCAN+rVV10 is usually too narrow, but the 4f levels that are left out, above all Pr's and Tb's, can really lie inside a wide gap, and make the real one narrower still."], "structure": {"cell": {"a": 6.619, "b": 7.749, "c": 9.122, "alpha": 95.53, "beta": 112.1, "gamma": 94.25}, "sites": [["N", "2i", 0.0673, 0.3758, 0.4104], ["H", "2i", 0.0204, 0.8246, 0.7814], ["H", "2i", 0.0384, 0.7774, 0.4503], ["H", "2i", 0.068, 0.435, 0.908], ["H", "2i", 0.1071, 0.239, 0.8874], ["H", "2i", 0.2391, 0.2944, 0.272], ["H", "2i", 0.2473, 0.7375, 0.6281], ["Dy", "2i", 0.379, 0.7655, 0.2153], ["C", "2i", 0.0971, 0.6778, 0.5283], ["C", "2i", 0.1253, 0.2372, 0.32], ["C", "2i", 0.1621, 0.5387, 0.4347], ["C", "2i", 0.2363, 0.0996, 0.4208], ["C", "2i", 0.3897, 0.0372, 0.9832], ["C", "2i", 0.417, 0.5304, 0.9244], ["O", "2i", -0.0048, 0.6833, 0.0951], ["O", "2i", 0.2404, 0.956, 0.3475], ["O", "2i", 0.3023, 0.5818, 0.38], ["O", "2i", 0.2804, 0.9918, 0.0614], ["O", "2i", 0.2824, 0.6263, 0.9461], ["O", "2i", 0.3148, 0.1363, 0.5702], ["O", "2i", 0.3378, 0.139, 0.8788], ["O", "2i", 0.4257, 0.4771, 0.7936]], "relaxed_in": "r²SCAN+rVV10", "starting_structure": "a measured one from the Crystallography Open Database"}, "values": {"refractive_index_at_long_wavelengths": 1.66, "electronic_permittivity": 2.77, "refractive_index_at_589_nm": 1.69, "refractive_index_at_589_nm_by_polarisation": {"at 43° from a": 1.6, "nearly perpendicular to the ac plane": 1.71, "at 23° from c": 1.75}, "birefringence_at_long_wavelengths": 0.14, "birefringence_at_589_nm": 0.149, "abbe_number": 47, "onset_of_direct_absorption_at_1_per_μm_eV": 5.22, "onset_above_band_gap_eV": 0.35, "onset_of_direct_absorption_at_10_per_μm_eV": 6.23, "direct_absorption_at_589_nm_per_μm": 0, "efficiency_of_an_ideal_solar_cell_0.5_μm_thick_by_direct_absorption_percent": 0.0}, "ground_state": {"method": "r²SCAN+rVV10", "program": "our DFT code", "energy_above_hull_meV_per_atom": 122, "magnetic_order_without_4f_moments": "none"}, "notes_on_the_results": {"notes": ["Every transition is moved up by 1.20 eV, which makes the least direct gap 4.88 eV, as in HSE06. That is also its band gap.", "The transition across r²SCAN+rVV10's least direct gap, at the zone-boundary point k = (0, 0, 0.5), is weak: its Kane energy 2|p|²/m is 0.02 eV, as a mean over polarisations. The first transition at that point whose mean Kane energy is 1 eV or more lies 1.68 eV higher.", "Direct absorption that is under 1 per μm, but can still matter in a thick piece, begins at the least direct gap of 4.88 eV.", "Some polarisation reaches 1 per μm at 5.14 eV, and at 5.33 eV all of them do, a spread of 0.18 eV. The first polarisation lies at 40° from b and the last nearly perpendicular to the bc plane, 58° apart. In between, the strongest absorption falls back to 0.93 per μm, at 5.20 eV.", "Up to 12 eV, the mean ε₂, smoothed, has peaks of 2.1 at 6.8 eV, 1.6 at 7.6 eV, 1.6 at 8.1 eV and 3.0 at 10.1 eV.", "The onsets share the error of HSE06's gap. In our tests on crystals other than halides to which it gave 4 to 6 eV, HSE06 missed 14 measured band gaps by 0.4 eV on average, nearly always too narrow, and 28 edges of absorption by as much, either way."], "on_the_method": {"known_error": "We have no test with 4f electrons held in the core, and in our tests on 54 other crystals with direct gaps over 1.2 eV, it missed the refractive index measured below the gap by 3% on average."}}, "run_times": {"this_property": ["Our DFT code, HSE06 single point with band energies (44 atoms, 12 k-points, bands at 6 k-points): 3.6 min on 16 vCPUs (AMD EPYC).", "Our DFT code, r²SCAN+rVV10 single point with independent-particle optics, 2 runs (44 atoms, 45 k-points): 30 s (1 k-point for the optics, 77 empty bands) and 7.6 min (115 empty bands) on 16 vCPUs (AMD EPYC).", "Together these used 3.1 vCPU-hours."]}}